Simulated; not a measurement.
{"formula": "Li3Pm2ErS6", "space_group": "C2/m", "property": "Bader charges", "method": {"name": "r²SCAN, with Bader's analysis of the density", "program": "our DFT code", "known_error": "In our tests on ten compounds of lanthanides with 4f in the core, our DFT code's charge on the lanthanide was 0.03 to 0.08 e higher than VASP's, and no other element's differed by more."}, "notes": ["A Bader charge is not an oxidation state: in a salt it's usually smaller, and in an alloy it also counts how the atoms share the space.", "Our own script averages the atoms' charges, and gives any maximum of the density on a bond between two like atoms of a non-metal or metalloid to those atoms.", "The remaining notes are on the crystal's structure and ground state.", "Pm and Er are calculated as trivalent, with their 4f electrons held in the core, so those moments and levels are left out. Their PAW files are pslibrary's, regenerated with an added f projector that was set by agreement with VASP.", "The gap in r²SCAN is usually too narrow, but the 4f levels that are left out, above all Pr's and Tb's, can really lie inside a wide gap, and make the real one narrower still."], "values": {"mean_charges_e": {"Li": 0.91, "Pm": 1.94, "Er": 1.96, "S": -1.43}, "mean_basin_volumes_Å3": {"Li": 4.0, "Pm": 17.9, "Er": 14.6, "S": 32.0}}, "structure": {"cell": {"a": 6.881, "b": 11.94, "c": 6.598, "beta": 110.1}, "sites": [["Li", "2a", 0, 0, 0], ["Li", "4g", 0, 0.3419, 0], ["Pm", "4h", 0, 0.1673, 0.5], ["Er", "2d", 0, 0.5, 0.5], ["S", "4i", 0.2589, 0, 0.7509], ["S", "8j", 0.2449, 0.3385, 0.7525]], "relaxed_in": "r²SCAN", "starting_structure": "a calculated one from the Alexandria database"}, "ground_state": {"method": "r²SCAN", "program": "our DFT code", "energy_above_hull_meV_per_atom": 6, "magnetic_order_without_4f_moments": "none"}, "run_times": {"this_property": ["Our DFT code, r²SCAN single point with Bader charges (12 atoms, 180 k-points): 40 s on 4 vCPUs (Intel Xeon)."]}}